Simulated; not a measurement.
{"formula": "Ba11Sr4", "space_group": "P4_2/mnm", "property": "relaxed structure and formation energy", "method": {"name": "r²SCAN", "program": "dft", "known_error": "On alloys and other crystals with few anions or none in our tests, it missed measured formation enthalpies by 0.05 eV per atom and volumes by 1.5% on average. Its competing phases and elements may have used any of our builds. Put on one zero, their energies agreed within 0.13 meV per atom in nine of ten, but about one magnetic run in fifty ended in another state."}, "notes": ["A learned potential took the relaxation's first steps, and DFT finished it. No distortion of lower symmetry was looked for, except any that an order of spins or orbitals brings, so the crystal may be unstable against one.", "The hull is built from a list of measured and predicted phases of these elements, in the same method. Most of those were relaxed by a learned potential and then loosely by DFT, which in a few left the potential's cell as it was.", "The states at the Fermi level are averaged over about 0.1 eV.", "A label such as Ba1 counts that element's sites, in the structure's order.", "The formation energy is relative to bcc Ba and fcc Sr (ferromagnetic in r²SCAN, unlike the real metal; the moments lower that metal by about 8 meV per Sr atom).", "Our list of phases has no other structure of this formula, so none was compared."], "caution": "Some of these results are doubtful; see the notes after them.", "values": {"formation_energy_eV_per_atom": 0.026, "energy_above_hull_meV_per_atom": 46, "cohesive_energy_eV_per_atom": 1.95, "band_gap_eV": 0.0, "states_at_fermi_level_per_eV_per_atom": 1.05, "unenhanced_sommerfeld_coefficient_mJ_per_K2_per_mol_of_atoms": 2.48, "density_g_per_cm3": 3.15, "volume_Å3_per_atom": 65.33, "magnetic_order": "antiferromagnetic", "kind_of_order_is_decided_in_this_method": true, "net_moment_μB_per_formula_unit": 0.0, "dimensions_of_bonding": 3, "is_polar": false, "nearest_neighbours_Å": {"Ba–Ba": 4.02, "Sr–Sr": 4.15, "Ba–Sr": 4.3}, "neighbours": {"Ba1": "12 Ba (4 at 4.21, 4 at 4.59 and 4 at 4.64 Å) [icosahedron]", "Ba2": "2 Sr at 4.30 Å and 13 Ba at 4.47 to 5.08 Å", "Ba3": "8 Ba at 4.21 to 4.83 Å and 4 Sr (1 at 4.30, 1 at 4.33 and 2 at 4.41 Å) [icosahedron]", "Ba4": "10 Ba at 4.02 to 5.08 Å and 4 Sr (2 at 4.87 and 2 at 4.90 Å)", "Sr": "1 Sr at 4.15 Å and 9 Ba at 4.30 to 4.90 Å"}, "lowest_mixture_of_other_formulas": [{"formula": "Ba13Sr2", "space_group": "P-1", "share_of_atoms": 0.836, "formation_energy_eV_per_atom": -0.022, "structure_is_from": "Alexandria"}, {"formula": "BaSr17", "space_group": "C2/m", "share_of_atoms": 0.164, "formation_energy_eV_per_atom": -0.006, "structure_is_by_analogy": true}], "energy_above_that_mixture_meV_per_atom": 46}, "structure": {"cell": {"a": 15.519, "c": 8.137}, "sites": [["Ba", "2a", 0, 0, 0], ["Ba", "4f", 0.3983, 0.3983, 0], ["Ba", "8i", 0.061, 0.7357, 0], ["Ba", "8j", 0.1867, 0.1867, 0.2528], ["Sr", "8i", 0.1298, 0.4675, 0]], "relaxed_in": "r²SCAN", "before_relaxation": {"source": "a calculated one from the Alexandria database", "space_group": "P4_2/mnm", "cell": {"a": 15.259, "c": 7.999}, "sites": [["Ba", "2a", 0, 0, 0], ["Ba", "4f", 0.3959, 0.3959, 0], ["Ba", "8i", 0.0633, 0.7355, 0], ["Ba", "8j", 0.1849, 0.1849, 0.2506], ["Sr", "8i", 0.1287, 0.4662, 0]]}}, "notes_on_the_results": {"notes": ["DFT often gives a metal weak moments that the real one lacks, so this one's may not be real.", "In its magnetic order, a distortion strains the crystal by up to 0.4% and shifts atoms by up to 0.05 Å, which is averaged out in the structure that is given."]}, "run_times": {"relaxation_and_ground_state": ["The learned potential PET-MAD, first guess at the structure, which DFT may not use (30 atoms): 12 s on 4 vCPUs (AMD EPYC).", "r²SCAN single point, 11 runs: from 17 s (30 atoms, 24 k-points, light settings) to 11 min (60 atoms, 12 k-points, spin-polarised, light settings) on 16 vCPUs (Intel Xeon), summing to 57 min.", "r²SCAN relaxation, 8 runs (30 atoms, spin-polarised): from 4.2 min (54 k-points, 2 steps) to 14 min (24 k-points, 5 steps) on 16 vCPUs (Intel Xeon), summing to 70 min.", "r²SCAN single point with band energies (30 atoms, 54 k-points, bands at 58 k-points, spin-polarised): 9.1 min on 16 vCPUs (Intel Xeon).", "Together these used 36 vCPU-hours."]}}